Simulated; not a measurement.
{"formula": "VRh6Zn5", "space_group": "Cmmm", "property": "Bader charges", "method": {"name": "r²SCAN, with Bader's analysis of the density", "program": "our DFT code", "known_error": "In our tests on over 100 crystals, our DFT code's and VASP's mean charges of an element differed by 0.01 e in the median, and by about 0.3 e at most, in perchlorates, where our DFT code's match a calculation with all the electrons."}, "notes": ["A Bader charge is not an oxidation state: in a salt it's usually smaller, and in an alloy it also counts how the atoms share the space.", "Our own script averages the atoms' charges, and gives any maximum of the density on a bond between two like atoms of a non-metal or metalloid to those atoms.", "Electrons between the atoms, as in an electride, count as an atom's unless the density has a maximum there."], "structure": {"cell": {"a": 4.22, "b": 12.624, "c": 5.985}, "sites": [["V", "2a", 0, 0, 0], ["Rh", "4l", 0, 0.5, 0.2452], ["Rh", "8n", 0, 0.1633, 0.2477], ["Zn", "2d", 0, 0, 0.5], ["Zn", "4i", 0, 0.3315, 0], ["Zn", "4j", 0, 0.3327, 0.5]], "relaxed_in": "r²SCAN", "starting_structure": "a calculated one from the Alexandria database"}, "values": {"mean_charges_e": {"V": 1.32, "Rh": -0.58, "Zn": 0.43}, "mean_basin_volumes_Å3": {"V": 9.0, "Rh": 16.3, "Zn": 10.5}}, "ground_state": {"method": "r²SCAN", "program": "our DFT code", "energy_above_hull_meV_per_atom": 0, "magnetic_order": "none"}, "run_times": {"this_property": ["Our DFT code, r²SCAN single point with Bader charges (12 atoms, 540 k-points): 75 s on 4 vCPUs (AMD EPYC)."]}}